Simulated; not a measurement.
{"formula": "BeCdSn2As4", "space_group": "I-4", "property": "point defect", "of": {"defect": "interstitial H"}, "method": {"name": "HSE06 supercell at one k-point, with the atoms held where r²SCAN+rVV10 left them after a search in PBEsol, and corrected for its size", "program": "VASP 6.6.1, with our DFT code for the band gap and the permittivities, our DFT code for the step to the valence-band top, and pydefect 0.10.1 for the correction", "known_error": "Hydrogen's levels were 0.09 eV from measured ones on average in eight semiconductors. Any check of this hybrid's levels against measurement, here or in the notes, used r²SCAN's step from the supercell's highest filled level to the valence-band top. None was repeated with the hybrid's own step, which is used here. That step is calculated in our DFT code, and is taken to be the same in VASP."}, "notes": ["Only its likeliest places were calculated, so a lower one may have been missed. Only the nearest neighbours are listed, so longer bonds may be left out.", "The remaining notes are on the crystal's structure and ground state.", "With spin–orbit coupling a gap in r²SCAN+rVV10 is usually too narrow, so it needn't be nearer the real one than the gap without."], "caution": "Some of these results are doubtful; see the notes after them.", "structure": {"cell": {"a": 5.817, "c": 11.733}, "sites": [["Be", "2a", 0, 0, 0], ["Cd", "2c", 0, 0.5, 0.25], ["Sn", "2b", 0, 0, 0.5], ["Sn", "2d", 0, 0.5, 0.75], ["As", "8g", 0.2238, 0.2248, 0.8854]], "relaxed_in": "r²SCAN+rVV10", "starting_structure": "a calculated one from the Open Quantum Materials Database"}, "values": {"host_band_gap_eV": 0.83, "stable_charges": [1, -1], "transition_levels": [{"charges": "+1/-1", "above_valence_band_eV": 0.7, "below_conduction_band_eV": 0.14}]}, "ground_state": {"method": "r²SCAN+rVV10", "program": "our DFT code", "energy_above_hull_meV_per_atom": 22, "magnetic_order": "none"}, "notes_on_the_results": {"notes": ["Charges from +1 to −1 were calculated, in a supercell of 48 atoms whose images lie 10.9 Å apart. There, at one mean-value k-point, away from Γ, VASP relaxed ten defect structures with PBEsol, and then, with r²SCAN+rVV10, the best at each charge that the defect held. A relaxation stops, often at its first step in the second functional, once it is predicted to gain under 4 meV more in the first or 8 meV in the second, and that gain is counted. One that runs out of steps may have up to 50 meV left. The size correction (after Kumagai and Oba) uses a static permittivity of 13.9 to 14.1 by axis, from our DFT code's perturbation theory with r²SCAN. That functional gives this crystal a direct gap of only 0.51 eV, so the permittivity is a rough one, from a coarse k-mesh that avoids the points of high symmetry.", "VASP then ran HSE06 on three of the defect's structures and on the perfect cell, with the atoms held. Those are the states that were stable in r²SCAN or might become so, and the hybrid hasn't tested any other charge. The valence-band top is the perfect cell's highest level, moved by HSE06's own step from its k-point to the true top, and the gap of 0.8 eV is HSE06's by our DFT code. These values leave out spin–orbit coupling, which narrows the ground state's gap by 0.10 eV. The step from the perfect cell's highest filled level to the valence-band top is 0.47 eV, by two HSE06 runs in our DFT code on r²SCAN+rVV10's structures: the perfect supercell at its one k-point, and the crystal's own cell on a k-mesh. Having only one k-point shifts that level, usually downwards through the exact exchange, and counting the step from it cancels that error.", "As the Fermi level rises through the gap, the defect's charge goes from +1 to −1. (+1/−1) lies 0.70 eV above the valence-band top and 0.14 eV below the conduction-band bottom. It takes more than one electron at once (negative U), and there the charge 0 lies 0.13 eV higher by a hydrogen-like estimate.", "Counting from the valence-band top, the study from r²SCAN+rVV10's energies, in the same gap, has (+1/−1) at 0.63 eV.", "At a charge of +1, it has 1 As at 1.52 Å. At a charge of −1, it has 1 As at 1.53 Å, and one As atom has moved 0.8 Å towards it.", "The remaining notes are on the crystal's structure and ground state.", "In r²SCAN+rVV10, a gap as narrow as this crystal's is often half the real one, or less."]}, "run_times": {"this_property": ["Our DFT code, r²SCAN single point, 2 runs (8 atoms): 9 s (4×4×4 k-mesh) and 15 s (200 k-points) on 4 vCPUs (AMD EPYC).", "Our DFT code, r²SCAN single point with band energies, 2 runs (8 atoms, 128 k-points): 10 s (bands at 3 k-points) and 24 s (bands at 97 k-points) on 4 vCPUs (AMD EPYC).", "Our DFT code, HSE06 single point with band energies (8 atoms, 75 k-points, bands at 1 k-point): 44 s on 16 vCPUs (AMD EPYC).", "Our DFT code, r²SCAN single point with band energies (8 atoms, 5×5×5 k-mesh, bands at 4 k-points): 15 s on 4 vCPUs (AMD EPYC).", "Our DFT code, r²SCAN DFPT permittivity and Born charges with their ground state (8 atoms, 4×4×4 k-mesh): 3.2 min on 16 vCPUs (AMD EPYC).", "Our DFT code, r²SCAN DFPT Γ-point phonons with their ground state (8 atoms, 4×4×4 k-mesh): 11 min on 16 vCPUs (AMD EPYC).", "pydefect, finite-size charge corrections, 17 runs: 2 to 3 s each on 4 vCPUs (AMD EPYC), summing to 39 s.", "Our DFT code, HSE06 single point of the perfect supercell for the step to the valence-band top (48 atoms, 1 k-point): 43 s on 16 vCPUs (Intel Xeon).", "Our DFT code, HSE06 single point with band edges for the step to the valence-band top (8 atoms, 125 k-points): 41 s on 16 vCPUs (Intel Xeon).", "Its runs, timed or not, include those on the perfect crystal, and the semilocal search for the defect's structures."]}}